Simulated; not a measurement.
{"formula": "Ag2Cr2PS6", "space_group": "C2/m", "property": "Bader charges", "method": {"name": "r²SCAN, with Bader's analysis of the density", "program": "our DFT code", "known_error": "In our tests on over 100 crystals, our DFT code's and VASP's mean charges of an element differed by 0.01 e in the median, and by about 0.3 e at most, in perchlorates, where our DFT code's match a calculation with all the electrons."}, "notes": ["A Bader charge is not an oxidation state: in a salt it's usually smaller, and in an alloy it also counts how the atoms share the space.", "Our own script averages the atoms' charges, and gives any maximum of the density on a bond between two like atoms of a non-metal or metalloid to those atoms.", "The remaining notes are on the crystal's structure and ground state.", "r²SCAN can choose the wrong magnetic order, or give one to a crystal that really has none."], "caution": "The crystal's structure or ground state is in some doubt; see the notes after the results.", "values": {"mean_charges_e": {"Ag": 0.44, "Cr": 1.39, "P": 0.94, "S": -0.77}, "mean_basin_volumes_Å3": {"Ag": 23.5, "Cr": 9.5, "P": 11.0, "S": 22.9}}, "structure": {"cell": {"a": 6.021, "b": 10.37, "c": 6.864, "beta": 90.17}, "sites": [["Ag", "4g", 0, 0.1437, 0], ["Cr", "4h", 0, 0.337, 0.5], ["P", "2c", 0, 0, 0.5], ["S", "4i", 0.3233, 0, 0.6872], ["S", "8j", 0.1633, 0.1642, 0.3169]], "relaxed_in": "r²SCAN", "starting_structure": "a calculated one from the Alexandria database"}, "ground_state": {"method": "r²SCAN", "program": "our DFT code", "energy_above_hull_meV_per_atom": 80, "magnetic_order": "antiferromagnetic"}, "notes_on_the_results": {"notes": ["The remaining notes are on the crystal's structure and ground state.", "Without a U, the gap in r²SCAN of a compound with moments on an open d shell can be several times too narrow."]}, "run_times": {"this_property": ["Our DFT code, r²SCAN single point with Bader charges (22 atoms, 96 k-points, spin-polarised): 31 s on 16 vCPUs (AMD EPYC)."]}}